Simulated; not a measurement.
{"formula": "SrMo(PO4)2", "space_group": "P-1", "property": "orbital make-up of the electronic states", "method": {"name": "r²SCAN+U (U = 2.7 eV on Mo), with Löwdin's projections of the states", "program": "our DFT code", "known_error": "In our tests on eleven compounds of Cr to Ni, VASP's U, which acts on other orbitals than our DFT code's, gave the d states 1 to 9 points more of the valence edge, in one made the lowest empty state another band's, and moved the d states' centre up by up to 0.4 eV and the anion's p down by up to 0.6 in the five where those were compared, while another choice of orbitals often changes a share by 10 to 60% of itself."}, "notes": ["Our DFT code projects the states on free atoms' orbitals, made orthogonal by Löwdin's method, and our own script averages over energy, so counts and shares are approximate.", "A shell's centre is the mean energy of the middle 80% of its filled states, over all its element's atoms, and its marks are the means around their 10% and 90% points. Its count includes its share of the bonds, so a formally empty shell has one too.", "What a shell has below the lowest energy that is counted, as in the 2s bands of N, O and F, is left out, so its count can be short.", "Energies are from the valence-band top, and states are counted down to −12 eV. A shell may have gaps between its marks, so its centre is a mean and needn't be a level. Weight in a distant band can pull a mark far out, and the centre too.", "The U lowers the filled states of the shell that it acts on and raises the empty ones, so these figures depend on its size.", "The shares of the highest filled and the lowest empty state are means over any states that are degenerate with them. Those within 0.3 eV can differ, since a flatter band nearby can outweigh that state.", "The rest of the states lies in shells that aren't named, such as most elements' outer s, or in no orbital, as between the atoms. Most metals' empty p shells aren't projected on, so their neighbours' counts and shares take in part of that weight.", "The empty d shell of Sr is projected on for the shares, and not for the counts.", "The d shell of Sr is wide enough to take in part of the neighbours' states, so its weight in the filled states can be too high.", "The remaining notes are on the crystal's structure and ground state.", "The gap in r²SCAN+U may be too narrow, but a U on Mo or W can also open a gap in a crystal that is really a metal.", "r²SCAN+U can choose the wrong magnetic order, or give one to a crystal that really has none."], "caution": "The crystal's structure or ground state is in some doubt; see the notes after the results.", "structure": {"cell": {"a": 5.503, "b": 7.128, "c": 9.013, "alpha": 106.63, "beta": 97.98, "gamma": 100.36}, "sites": [["Sr", "2i", 0.2068, 0.2768, -0.0041], ["Mo", "2i", 0.1405, 0.8437, 0.5785], ["P", "2i", 0.1218, 0.5144, 0.7559], ["P", "2i", 0.3625, 0.0341, 0.2954], ["O", "2i", 0.086, 0.5705, 0.1716], ["O", "2i", 0.0703, 0.7215, 0.7404], ["O", "2i", 0.1074, 0.3724, 0.5866], ["O", "2i", 0.1609, 0.979, 0.3942], ["O", "2i", 0.2253, 0.0095, 0.1327], ["O", "2i", 0.3756, 0.5485, 0.859], ["O", "2i", 0.4229, 0.0863, 0.7103], ["O", "2i", 0.4736, 0.7549, 0.6018]], "relaxed_in": "r²SCAN+U (U = 2.7 eV on Mo)", "starting_structure": "a calculated one from the Alexandria database"}, "values": {"filled_shells": {"Mo 4d": {"electrons_per_atom": 3.7, "centre_eV": -3.41, "lower_mark_eV": -7.3, "upper_mark_eV": -0.2}, "P 3p": {"electrons_per_atom": 1.0, "centre_eV": -5.49, "lower_mark_eV": -7.1, "upper_mark_eV": -2.7}, "O 2p": {"electrons_per_atom": 5.0, "centre_eV": -3.31, "lower_mark_eV": -6.8, "upper_mark_eV": -1.0}}, "shares_within_0.3_eV_of_the_valence_band_top_percent": {"O 2p": 57, "Mo 4d": 38, "P 3p": 1, "the rest": 3}, "shares_within_0.3_eV_of_the_conduction_band_bottom_percent": {"Mo 4d": 67, "O 2p": 27, "P 3p": 2, "the rest": 3}, "shares_of_the_highest_filled_state_percent": {"O 2p": 58, "Mo 4d": 38, "P 3p": 1, "the rest": 3}, "shares_of_the_lowest_empty_state_percent": {"Mo 4d": 67, "O 2p": 27, "P 3p": 2, "Sr 4d": 1, "the rest": 3}}, "ground_state": {"method": "r²SCAN+U", "program": "our DFT code", "energy_above_hull_meV_per_atom": 98, "magnetic_order": "antiferromagnetic"}, "notes_on_the_results": {"notes": ["The remaining notes are on the crystal's structure and ground state.", "The electrons with a U may settle in several states, and this is the lowest that a search found in this cell.", "A U works against bonds between atoms of Mo or W, and favours moments in their place. In this crystal, atoms of Mo or W have moments, and their polyhedra share edges or faces. Not all such neighbours really bond. But if these do, their moments, their couplings and the gap may be false, and a form with shorter bonds may be more stable. An oxide may also seem much more stable than it is: of 36 with such moments, the U lowered the energy above the hull in 28, and by over 100 meV per atom in 11."]}, "run_times": {"this_property": ["Our DFT code, r²SCAN+U single point with density of states, 2 runs (24 atoms, 60 k-points, 693-point k-mesh for the density of states, spin-polarised): 6.6 to 8.0 min each on 16 vCPUs (AMD EPYC).", "Of these, the runs added for the analysis of the shells (methods run: r²SCAN+U) used 1.8 vCPU-hours.", "Of these, the runs added for the analysis of the band edges (methods run: r²SCAN+U) used 2.1 vCPU-hours.", "A calculation may also rest on runs that weren't added for it."]}}